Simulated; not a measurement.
{"formula": "SrCuAlTe3", "space_group": "P2_1/m", "property": "electric field gradients and quadrupole couplings", "method": {"name": "r²SCAN+rVV10", "program": "dft", "known_error": "In our tests on 74 crystals, 83 quadrupole couplings of various elements lay typically 10% from the measured ones, and within 25% four times in five, though small ones can be far off."}, "notes": ["The gradients are for atoms at rest. Vzz is the tensor's principal value of largest size. A coupling is the size of eQVzz/h, for the isotope's tabulated quadrupole moment Q (Stone, IAEA, INDC(NDS)-0833, 2021). A site's number counts its element's sites in the structure's order.", "Spin–orbit coupling is left out, which can move the gradients at and beside Te. In our tests it moved some heavy elements' by next to nothing, and Bi's in Bi₂Se₃ by over half.", "The remaining notes are on the crystal's structure and ground state.", "r²SCAN+rVV10 puts Cu's and Ag's filled d levels too high, so such a compound's gap is typically 0.6 to 1.1 eV too narrow, and can close."], "caution": "Some of these results are doubtful; see the notes after them.", "values": {"sites": {"Sr": {"Vzz_1e21_V_per_m2": 1.96, "asymmetry": 0.37, "isotope": "87Sr", "quadrupole_coupling_size_MHz": 14.4, "highest_NQR_line_MHz": 2.38}, "Cu": {"Vzz_1e21_V_per_m2": -1.66, "asymmetry": 0.59, "Vzz_axis": "along b", "isotope": "63Cu", "quadrupole_coupling_size_MHz": 8.81, "highest_NQR_line_MHz": 4.65}, "Al": {"Vzz_1e21_V_per_m2": -1.37, "asymmetry": 0.2, "isotope": "27Al", "quadrupole_coupling_size_MHz": 4.87, "highest_NQR_line_MHz": 1.45}, "Te1": {"Vzz_1e21_V_per_m2": 7.46, "asymmetry": 0.79}, "Te2": {"Vzz_1e21_V_per_m2": -7.36, "asymmetry": 0.84}, "Te3": {"Vzz_1e21_V_per_m2": 17.2, "asymmetry": 0.22}}}, "structure": {"cell": {"a": 8.704, "b": 4.194, "c": 9.283, "beta": 104.35}, "sites": [["Sr", "2e", 0.1834, 0.25, 0.2542], ["Cu", "2e", 0.061, 0.25, 0.5691], ["Al", "2e", 0.6647, 0.25, 0.1498], ["Te", "2e", 0.1201, 0.25, 0.8664], ["Te", "2e", 0.5583, 0.25, 0.8473], ["Te", "2e", 0.7553, 0.25, 0.4566]], "relaxed_in": "r²SCAN+rVV10", "starting_structure": "a calculated one from the Open Quantum Materials Database"}, "ground_state": {"method": "r²SCAN+rVV10", "program": "dft", "energy_above_hull_meV_per_atom": 93, "magnetic_order": "none"}, "notes_on_the_results": {"notes": ["By Löwdin's projections, Cu's d orbitals hold 9.82 electrons, and dxy + dx²−y² − (dxz + dyz)/2 − dz² is −0.02, with z along the axis of Vzz. These counts move charge from anions to cations, so they compare only between sites with like neighbours, and to about 0.03 electron. A positive imbalance makes Vzz more positive, but uneven p orbitals, which aren't counted, often outweigh it.", "Where the asymmetry is near 1, Vzz's sign and axis say little."]}, "run_times": {"this_property": ["r²SCAN+rVV10 single point with electric field gradients (12 atoms, 120 k-points): 12 s on 16 vCPUs (AMD EPYC).", "r²SCAN+rVV10 single point (12 atoms, 120 k-points): 19 s on 16 vCPUs (AMD EPYC).", "Together these used 8.3 vCPU-minutes."]}}